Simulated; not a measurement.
{"formula": "Co2As", "space_group": "Amm2", "property": "surface energy and work function", "of": {"face": "(0 1 0)", "termination": "Co, with As at 0.22 Å beneath it as cut"}, "method": {"name": "r²SCAN on a slab", "program": "dft", "known_error": "In our r²SCAN tests on four faces of Fe and Ni, work functions were 0.25 to 1.0 eV too low, and Fe's mean surface energy matched measurement; other magnets' are untested."}, "notes": ["The slab was started in the crystal's magnetic order, and no other was tried at the face.", "The surface stress is rough: in our test on one face of a metal, it went from 0.8 to 1.9 N/m with the mesh and the thickness.", "The moments are sizes, for each element's outermost atoms, however deep those lie. Each is within a sphere whose radius is about 0.4 of its atom's shortest bond, so a change in that bond at the face changes the value by that alone.", "The cut breaks 28.6 Co–As (2.25 to 2.61 Å) and 19.1 Co–Co (2.77 Å) bonds per nm², for the two new faces together.", "The slab is bare and stoichiometric. A learned potential (PET-OMat) chose its cut and starting positions, from which r²SCAN relaxed it. A reconstruction may have been missed, and no other thickness was tried.", "The remaining notes are on the crystal's structure and ground state.", "r²SCAN puts the magnetic metals Cr, Fe and Co too low in energy beside many of their compounds, so one that has been made can seem unstable, most of all where that element is among its competing phases.", "r²SCAN can give a metal moments that are too large, or that the real one lacks, and can choose the wrong order."], "caution": "Some of these results are doubtful; see the notes after them.", "values": {"surface_energy_J_per_m2": 1.52, "work_function_eV": 4.77, "tensile_surface_stress_averaged_over_directions_N_per_m": 2.8, "outer_atoms_move_out_from_slab_middle_A": {"Co": -0.2}, "moment_within_spheres_of_topmost_atoms_μB": {"Co": 1.4}, "their_moment_within_spheres_in_the_crystal_μB": {"Co": 1.55}}, "structure": {"cell": {"a": 3.572, "b": 10.393, "c": 5.873}, "sites": [["Co", "2a", 0, 0, 0], ["Co", "2b", 0.5, 0, 0.3224], ["Co", "4d", 0, 0.1912, 0.3651], ["Co", "4e", 0.5, 0.1257, 0.7054], ["As", "2a", 0, 0, 0.5848], ["As", "4e", 0.5, 0.17, 0.0767]], "relaxed_in": "r²SCAN", "starting_structure": "a calculated one from the Materials Project", "slab": {"atoms": 36, "thickness_A": 20.8, "surface_cell": {"a": 3.57, "b": 5.87, "gamma": 90.0}}}, "ground_state": {"method": "r²SCAN", "program": "dft", "energy_above_hull_meV_per_atom": 136, "magnetic_order": "antiferromagnetic"}, "notes_on_the_results": {"notes": ["The final run leaves forces of up to 0.27 eV/Å, so the slab isn't fully relaxed.", "The remaining notes are on the crystal's structure and ground state.", "The crystal's relaxation began in space group P-62m with 9 atoms in the primitive cell, and didn't keep that symmetry.", "Another structure of this formula, one built by analogy with a form of Co₂P, in space group Pnma, lies 8 meV per atom below the crystal.", "A non-collinear magnetic order, of which none was calculated, is likely to be lower."]}, "run_times": {"this_property": ["The learned potential PET-OMat, first guess at the structure, which DFT may not use (18 atoms): 13 s on 4 vCPUs (AMD EPYC).", "The learned potential PET-OMat, screening and relaxations of candidate slabs, 4 runs (at most 96 atoms): from 57 s (1 face) to 6.2 min (11 faces) on 16 vCPUs, summing to 13 min.", "r²SCAN relaxation in a fixed cell, 4 runs (spin-polarised, cell with vacuum): from 10 min (36 atoms, 77 k-points, 9 steps) to 65 min (90 atoms, 18 k-points, 15 steps) on 16 vCPUs (Intel Xeon), summing to 2.1 h.", "r²SCAN single point, 7 runs (spin-polarised): from 2.1 min (18 atoms, 1,120 k-points) to 33 min (90 atoms, 32 k-points, cell with vacuum) on 16 vCPUs (Intel Xeon), summing to 90 min.", "Together these used 61 vCPU-hours.", "These runs were for 4 cuts of its faces together."]}}